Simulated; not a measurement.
{"formula": "LaAgSb2", "space_group": "P4/nmm", "property": "relaxed structure and ground state", "method": {"name": "PBEsol", "program": "dft", "in_general": "The crystal is relaxed with density functional theory in a plane-wave PAW code, using PBEsol, a GGA functional, with spin. DFT starts from a learned potential's guess (PET-MAD or PET-OMat) where that lies near the starting structure, and from the starting structure too where the guess goes far. A few collinear magnetic orders are tried wherever a moment survives, and the relaxation keeps the starting symmetry unless such an order lowers it. All this is at 0 K, for perfectly ordered crystals, without zero-point energy, spin–orbit coupling, a Hubbard U or long-range dispersion forces."}, "values": {"volume_Å3_per_atom": 25.52, "density_g_per_cm3": 7.97, "formation_energy_eV_per_atom": -0.775, "band_gap_eV": 0.0, "magnetic_order": "none"}, "structure": {"origin_choice": 2, "cell": {"a": 4.379, "c": 10.65}, "sites": [["La", "2c", 0.25, 0.25, 0.2595], ["Ag", "2a", 0.75, 0.25, 0], ["Sb", "2b", 0.75, 0.25, 0.5], ["Sb", "2c", 0.25, 0.25, 0.8299]], "relaxed_in": "PBEsol", "starting_structure": "a calculated one from the Materials Project", "before_relaxation": {"space_group": "P4/nmm", "origin_choice": 2, "cell": {"a": 4.403, "c": 11.067}, "sites": [["La", "2c", 0.25, 0.25, 0.263], ["Ag", "2a", 0.75, 0.25, 0], ["Sb", "2b", 0.75, 0.25, 0.5], ["Sb", "2c", 0.25, 0.25, 0.8333]]}}, "notes_on_the_results": {"notes": ["Relaxed LaAgSb₂: space group P4/nmm, 8 atoms in the primitive cell, 25.52 Å³ per atom, 7.97 g/cm³", "Neighbours: La has 8 Sb (4 at 3.24 and 4 at 3.37 Å) and 4 Ag at 3.53 Å [distorted cuboctahedron]. Ag has 4 Sb at 2.84 Å, 4 Ag at 3.10 Å and 4 La at 3.53 Å. Sb1 has 4 Sb at 3.10 Å and 4 La at 3.37 Å. Sb2 has 4 Ag at 2.84 Å and 4 La at 3.24 Å.", "Formation energy: −0.775 eV per atom, from double hcp La (space group P6_3/mmc), fcc Ag (space group Fm-3m) and rhombohedral Sb (space group R-3m).", "Magnetism: no moments. No lower state came from starting with parallel spins.", "Band gap (PBEsol): none, so it is a metal. Its electrons could fill whole bands, but these overlap the next by at least 0.84 eV. The density of states at the Fermi level, averaged over about 0.1 eV, is 0.28 per eV per atom."]}, "run_times": {"this_calculation": ["PBEsol single point, 5 runs (8 atoms): from 5 s (192 k-points, light settings) to 10 s (432 k-points) on 4 vCPUs (AMD EPYC), summing to 34 s.", "PBEsol relaxation (8 atoms, 196 k-points, 5 steps): 11 s on 4 vCPUs (AMD EPYC).", "PBEsol single point with band energies (8 atoms, 256 k-points, bands at 121 k-points): 48 s on 4 vCPUs (Intel Xeon).", "Together these used 6.2 vCPU-minutes."]}}